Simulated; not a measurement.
{"material": "amorphous Si₆₈Ge₃₂ oxide", "family": "silicate glasses and oxynitrides", "design": {"base": "Si", "second": "Ge", "second_percent": 32, "third": null, "third_percent": 0, "fourth": null, "fourth_percent": 0, "nitrogen": 0}, "nominal_atomic_percent": {"Ge": 10.67, "O": 66.67, "Si": 22.67}, "method": "One cell of this glass, which learned potentials quenched from the melt and DFT then relaxed. One cell's values scatter about the glass's. Springs kept the hot anions from pairing. So fast a quench leaves more disorder than a real glass has, and the composition may really crystallise or unmix. VASP then calculated the cells in r²SCAN+rVV10 at one k-point, without spin. A cell counts as relaxed if no force is over 0.15 eV/Å. A learned potential proposes how the ions follow a strain or a field, and directions in which it slides are pinned. That can leave one cell's modulus a fifth too high. The moduli are Voigt's averages, an upper bound. Neighbours are counted within 1.32 times the cation's usual distance to its three nearest anions, and their means are over the cations. The mean bond length averages each kind of bond's median. The formation energy is from the elements' crystals and molecules, whose runs had their own cutoff and k-meshes, with no correction. The electrons' responses are plain r²SCAN's. The spectrum is of independent electrons on a finer mesh, with the empty bands raised by HSE06's shift. Tauc's line is fitted where α is 30,000 to 200,000 per cm, and no gap is given where it ends well below the cells' lowest transitions. The index is at 633 nm, from ε∞ in a finite field, with that spectrum's dispersion.", "check_against_measurements": {"summary": "Against measurements on dense films and bulk glasses of oxides and oxynitrides, this method's mean error, and its root-mean-square error in a change, were: density 1% low and 5% (45 cases); Young's modulus 18% low and 21% (29 cases); index 1% high and 3% (34 cases); dielectric constant κ 3% low and 37% (76 cases); Tauc gap 13% low and 23% (31 cases, and 1 with no value). Over amorphous materials of all sorts, they were 1% high and 2% for 50 bond lengths, and 1% high and 13% for 53 coordination numbers. No formation energy or thermal conductivity was compared.", "properties": {"density": {"bar": "met", "least_change_taken_as_resolved": "12%"}, "Young's modulus": {"bar": "missed, with an error in a change of 21% (23% among films), against a bar of 11% and 64% for predicting no change", "least_change_taken_as_resolved": "26%"}, "refractive index": {"bar": "missed, with an error in a change of 4.1% among films, against a bar of 3.5% and 19% for predicting no change", "least_change_taken_as_resolved": "7%"}, "dielectric constant κ": {"bar": "missed, with an error in a change of 37% (45% among films), against a bar of 15% and 90% for predicting no change", "least_change_taken_as_resolved": "45%"}, "Tauc gap": {"bar": "missed, with an error in a change of 23%, against a bar of 9% and 39% for predicting no change", "least_change_taken_as_resolved": "26%"}, "mean bond length": {"bar": "missed, with an error in a change of 2.7% among films, against a bar of 2% and 22% for predicting no change", "least_change_taken_as_resolved": "4%"}, "mean coordination number": {"bar": "missed, with an error in a change of 13% (15% among films), against a bar of 10% and 69% for predicting no change", "least_change_taken_as_resolved": "17%"}}}, "atoms_in_the_cell": {"Ge": 10, "O": 66, "Si": 23}, "density_g_per_cm3": 2.722, "youngs_modulus_gpa": 54.782, "mean_coordination": 4.0, "mean_bond_length_angstrom": 1.66, "formation_energy_ev_per_atom": -2.555, "static_dielectric_constant": 4.286, "refractive_index": 1.519, "bulk_modulus_gpa": 34.838, "shear_modulus_gpa": 22.127, "electronic_dielectric_constant": 2.277, "hse06_gap_between_levels_at_gamma_ev": 5.662, "failures": [], "structure_from_the_learned_potential": {"cubic_cell_side_angstrom": 11.449, "positions_angstrom": {"Ge": [[6.778, 9.707, 2.546], [9.066, 6.175, 2.66], [6.787, 4.037, 3.53], [3.204, 9.984, 0.698], [3.385, 0.504, 5.811], [2.707, 2.553, 9.843], [0.27, 9.459, 1.279], [5.01, 4.493, 8.701], [7.208, 6.97, 8.923], [4.975, 2.978, 5.862]], "O": [[2.226, 0.581, 4.444], [0.922, 7.049, 4.66], [6.819, 11.43, 2.209], [3.293, 7.531, 3.623], [6.756, 9.097, 0.891], [3.595, 4.078, 9.675], [10.38, 6.681, 9.816], [9.258, 1.116, 2.662], [9.974, 2.275, 9.464], [9.571, 2.866, 0.644], [2.501, 5.023, 4.327], [10.814, 4.412, 10.568], [3.737, 2.853, 4.667], [9.999, 7.26, 3.603], [0.781, 8.387, 9.381], [10.688, 4.584, 8.085], [11.307, 9.847, 7.361], [3.529, 5.227, 0.863], [5.643, 6.135, 8.837], [8.15, 4.6, 10.946], [8.251, 4.992, 3.646], [1.112, 2.894, 9.154], [7.13, 8.552, 8.198], [4.67, 8.574, 7.448], [0.773, 8.603, 2.69], [4.942, 1.24, 6.217], [5.496, 4.847, 2.668], [5.524, 10.744, 8.657], [10.711, 10.637, 2.012], [8.517, 6.142, 8.093], [9.77, 0.48, 0.045], [9.069, 10.53, 6.142], [11.004, 9.358, 4.851], [6.39, 3.537, 9.159], [7.544, 0.641, 4.643], [3.482, 10.235, 5.983], [6.418, 3.682, 5.199], [1.359, 6.48, 11.105], [2.075, 1.269, 6.787], [3.732, 1.285, 9.18], [1.015, 2.852, 4.88], [2.347, 2.899, 2.586], [7.936, 7.161, 1.836], [4.159, 10.779, 10.951], [1.987, 8.305, 7.098], [6.516, 10.175, 6.242], [5.751, 6.506, 0.613], [1.187, 4.072, 0.691], [10.977, 7.171, 7.37], [3.425, 10.25, 2.456], [5.445, 8.807, 3.242], [5.756, 3.864, 0.243], [3.686, 8.296, 1.069], [10.916, 8.309, 0.261], [1.502, 6.123, 2.245], [9.995, 5.397, 1.404], [7.058, 2.514, 2.746], [11.204, 0.484, 5.622], [2.46, 1.96, 0.041], [7.869, 9.596, 3.939], [1.522, 10.189, 0.298], [2.979, 10.251, 8.597], [0.288, 1.607, 1.565], [4.475, 4.078, 7.104], [7.604, 1.991, 10.741], [7.664, 7.38, 10.556]], "Si": [[0.165, 7.435, 10.536], [6.959, 3.49, 10.67], [2.348, 3.434, 4.103], [11.343, 8.082, 3.957], [3.235, 9.304, 7.286], [5.116, 5.108, 1.099], [9.634, 4.417, 0.192], [1.537, 2.59, 1.233], [5.983, 9.533, 7.634], [4.101, 11.152, 9.366], [0.512, 8.418, 7.784], [10.664, 10.433, 5.993], [7.729, 10.582, 5.252], [7.01, 7.516, 0.566], [9.217, 1.842, 10.849], [11.065, 3.505, 9.264], [10.134, 6.123, 8.309], [2.086, 6.449, 3.714], [3.938, 8.672, 2.678], [10.379, 0.702, 1.571], [7.69, 1.064, 3.072], [1.925, 5.506, 0.828], [1.122, 1.317, 5.434]]}}, "structure_relaxed_by_dft": {"cubic_cell_side_angstrom": 11.4, "positions_angstrom": {"Ge": [[6.76, 9.675, 2.512], [9.046, 6.16, 2.646], [6.758, 4.042, 3.531], [3.192, 9.957, 0.7], [3.382, 0.484, 5.754], [2.693, 2.542, 9.791], [0.265, 9.416, 1.293], [4.973, 4.484, 8.673], [7.172, 6.94, 8.873], [4.974, 2.943, 5.852]], "O": [[2.204, 0.561, 4.396], [0.925, 7.012, 4.673], [6.781, 11.399, 2.175], [3.29, 7.502, 3.624], [6.724, 9.069, 0.859], [3.559, 4.083, 9.656], [10.316, 6.647, 9.766], [9.211, 1.133, 2.66], [9.924, 2.246, 9.404], [9.552, 2.836, 0.63], [2.539, 4.997, 4.325], [10.77, 4.386, 10.496], [3.75, 2.805, 4.637], [9.968, 7.252, 3.59], [0.771, 8.355, 9.359], [10.642, 4.56, 8.017], [11.259, 9.835, 7.362], [3.498, 5.209, 0.876], [5.596, 6.128, 8.807], [8.105, 4.576, 10.923], [8.237, 4.974, 3.63], [1.108, 2.867, 9.082], [7.125, 8.524, 8.149], [4.654, 8.524, 7.419], [0.806, 8.578, 2.705], [4.945, 1.198, 6.189], [5.463, 4.858, 2.678], [5.515, 10.703, 8.606], [10.637, 10.574, 2.036], [8.462, 6.092, 8.034], [9.728, 0.452, 0.049], [9.014, 10.496, 6.13], [10.972, 9.33, 4.861], [6.36, 3.527, 9.121], [7.485, 0.655, 4.619], [3.455, 10.164, 5.927], [6.41, 3.684, 5.205], [1.339, 6.452, 11.071], [2.082, 1.247, 6.75], [3.744, 1.301, 9.124], [1.024, 2.848, 4.859], [2.36, 2.885, 2.568], [7.909, 7.146, 1.829], [4.151, 10.747, 10.901], [1.969, 8.26, 7.071], [6.467, 10.114, 6.178], [5.724, 6.478, 0.596], [1.163, 4.04, 0.688], [10.912, 7.16, 7.33], [3.427, 10.228, 2.457], [5.441, 8.765, 3.218], [5.71, 3.835, 0.258], [3.655, 8.261, 1.065], [10.845, 8.26, 0.287], [1.473, 6.082, 2.264], [9.975, 5.382, 1.387], [7.005, 2.528, 2.721], [11.141, 0.502, 5.604], [2.444, 1.932, 0.03], [7.865, 9.569, 3.898], [1.506, 10.158, 0.306], [2.97, 10.218, 8.549], [0.294, 1.576, 1.579], [4.432, 4.039, 7.082], [7.558, 1.964, 10.708], [7.649, 7.342, 10.499]], "Si": [[0.143, 7.399, 10.502], [6.916, 3.463, 10.639], [2.365, 3.414, 4.086], [11.315, 8.059, 3.967], [3.22, 9.255, 7.248], [5.083, 5.091, 1.103], [9.603, 4.391, 0.186], [1.532, 2.563, 1.23], [5.967, 9.491, 7.585], [4.097, 11.117, 9.315], [0.501, 8.395, 7.764], [10.609, 10.408, 5.991], [7.69, 10.544, 5.216], [6.983, 7.487, 0.552], [9.172, 1.807, 10.79], [11.011, 3.476, 9.192], [10.078, 6.091, 8.253], [2.09, 6.417, 3.721], [3.926, 8.642, 2.674], [10.325, 0.689, 1.577], [7.639, 1.08, 3.05], [1.897, 5.476, 0.84], [1.119, 1.311, 5.403]]}}, "run_times": ["melt and quench on the learned potential PET-MAD-S 1.6 (with VASP's single points, to correct its pressure), 5 runs (102 atoms): 5,595 to 11,861 s each on 4 vCPUs (AMD EPYC).", "r²SCAN+rVV10 relaxation in VASP, 6 runs (99 to 102 atoms): 552 to 1,720 s each on 16 vCPUs (AMD EPYC, Intel Xeon).", "r²SCAN response to a field in VASP, 4 runs (99 to 102 atoms): 1,088 to 2,840 s each on 16 vCPUs (AMD EPYC, Intel Xeon).", "r²SCAN response to a field in VASP (again, by damped steps, as the Born charges had missed their sum rule), 3 runs (99 to 102 atoms): 1,404 to 6,089 s each on 16 vCPUs (AMD EPYC, Intel Xeon).", "r²SCAN+rVV10 force constants in VASP, 4 runs (99 to 102 atoms): 1,093 to 2,295 s each on 16 vCPUs (AMD EPYC, Intel Xeon).", "r²SCAN+rVV10 elastic constants in VASP, 6 runs (99 to 102 atoms): 1,538 to 4,290 s each on 16 vCPUs (AMD EPYC, Intel Xeon).", "HSE06 levels in VASP, 4 runs (99 to 102 atoms): 251 to 261 s each on 16 vCPUs (AMD EPYC).", "r²SCAN optical spectrum in VASP, 4 runs (99 to 102 atoms): 524 to 678 s each on 16 vCPUs (AMD EPYC, Intel Xeon).", "melt and quench on the learned potential PET-MAD-S 1.6 (99 atoms): 3,506 s on 4 vCPUs (Intel Xeon)."]}